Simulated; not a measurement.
{"formula": "Tl2AgNp3O12", "space_group": "R-3m", "property": "spin–orbit splittings at the band edges", "method": {"name": "r²SCAN with spin–orbit coupling", "program": "dft", "known_error": "In our tests on 11 semiconductors with no atom heavier than tellurium, r²SCAN's split-off energies were typically 5% under the measured ones (in Carrier and Wei, arXiv:cond-mat/0403409), while its gaps are usually too narrow, and its spin splittings have had only one test against measurement (Sakano et al., arXiv:1205.3005)."}, "notes": ["The bands, and so the gap, were made self-consistent with spin–orbit coupling, with no atom moved.", "The crystal has an inversion, which with time reversal keeps every level twofold, so no band's spins are split.", "Coordinates of k are in the reciprocal axes of the conventional cell.", "The remaining notes are on the crystal's structure and ground state.", "The ground state's two gaps alone don't show whether spin–orbit coupling has inverted the bands.", "Where empty 5f levels set the gap, that in r²SCAN can be far narrower than a hybrid functional's, and we haven't tested it against measurement.", "With spin–orbit coupling a gap in r²SCAN is usually too narrow, unless the bands are inverted, so it needn't be nearer the real one than the gap without."], "values": {"r²SCAN_gap_without_the_coupling_eV": 0.92, "r²SCAN_gap_with_the_coupling_eV": 0.59, "valence_top_at": "near k = (0, 0, 0.41)", "conduction_bottom_at": "zone-boundary point k = (0, 0, 1.5)", "valence_spin_splitting_meV": 0, "valence_spin_splitting_coefficient_α_eV_Å": 0, "conduction_spin_splitting_meV": 0, "conduction_spin_splitting_coefficient_α_eV_Å": 0}, "structure": {"cell": {"a": 8.021, "c": 16.117}, "sites": [["Tl", "6c", 0, 0, 0.3919], ["Ag", "3a", 0, 0, 0], ["Np", "9d", 0.5, 0, 0.5], ["O", "18h", 0.1267, 0.8733, 0.152], ["O", "18h", 0.1489, 0.8511, 0.7212]], "relaxed_in": "r²SCAN", "starting_structure": "a calculated one from the Alexandria database"}, "ground_state": {"method": "r²SCAN", "program": "dft", "energy_above_hull_meV_per_atom": 80, "magnetic_order": "none"}, "notes_on_the_results": {"notes": ["Without the coupling, neither edge is a threefold level that lies clear of the other bands, so no split-off energy is given."]}, "run_times": {"this_property": ["r²SCAN+SOC single point with band energies (18 atoms, 4×4×4 k-mesh, with a search for the band edges over many further k-points): 4.0 min on 16 vCPUs (Intel Xeon)."]}}